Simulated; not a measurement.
{"formula": "Sr2IrPt3Ga4", "space_group": "P-4m2", "property": "electric field gradients and quadrupole couplings", "method": {"name": "r²SCAN", "program": "dft", "known_error": "These runs use's own PAW data, which differ from the ground state's."}, "notes": ["The gradients are for atoms at rest. Vzz is the tensor's principal value of largest size. A coupling is the size of eQVzz/h, for the isotope's tabulated quadrupole moment Q (Stone, IAEA, INDC(NDS)-0833, 2021). A site's number counts its element's sites in the structure's order.", "Spin–orbit coupling is left out, which can move the gradients at and beside Ir and Pt. In our tests it moved some heavy elements' by next to nothing, and Bi's in Bi₂Se₃ by over half."], "caution": "Some of these results are doubtful; see the notes after them.", "structure": {"cell": {"a": 4.319, "c": 10.417}, "sites": [["Sr", "2g", 0, 0.5, 0.2449], ["Ir", "1a", 0, 0, 0], ["Pt", "1b", 0.5, 0.5, 0], ["Pt", "2g", 0, 0.5, 0.6304], ["Ga", "1c", 0.5, 0.5, 0.5], ["Ga", "1d", 0, 0, 0.5], ["Ga", "2g", 0, 0.5, 0.8756]], "relaxed_in": "r²SCAN", "starting_structure": "a calculated one from the Alexandria database"}, "values": {"sites": {"Sr": {"Vzz_1e21_V_per_m2": 1.23, "asymmetry": 0.72, "isotope": "87Sr", "quadrupole_coupling_size_MHz": 9.08, "highest_NQR_line_MHz": 1.45}, "Ir": {"Vzz_1e21_V_per_m2": 14.3, "asymmetry": 0.0, "Vzz_axis": "along c", "isotope": "191Ir", "quadrupole_coupling_size_MHz": 282, "highest_NQR_line_MHz": 141}, "Pt1": {"Vzz_1e21_V_per_m2": 24.0, "asymmetry": 0.0}, "Pt2": {"Vzz_1e21_V_per_m2": -11.5, "asymmetry": 0.02}, "Ga1": {"Vzz_1e21_V_per_m2": -1.28, "asymmetry": 0.0, "isotope": "69Ga", "quadrupole_coupling_size_MHz": 5.3, "highest_NQR_line_MHz": 2.65}, "Ga2": {"Vzz_1e21_V_per_m2": -1.73, "asymmetry": 0.0, "isotope": "69Ga", "quadrupole_coupling_size_MHz": 7.16, "highest_NQR_line_MHz": 3.58}, "Ga3": {"Vzz_1e21_V_per_m2": 3.49, "asymmetry": 0.89, "isotope": "69Ga", "quadrupole_coupling_size_MHz": 14.4, "highest_NQR_line_MHz": 8.11}}}, "ground_state": {"method": "r²SCAN", "program": "dft", "energy_above_hull_meV_per_atom": 0, "magnetic_order": "none"}, "notes_on_the_results": {"notes": ["By Löwdin's projections in the DFT code, Ir's d orbitals hold 8.14 electrons, and dxy + dx²−y² − (dxz + dyz)/2 − dz² is −0.21, with z along the axis of Vzz. These counts move charge from anions to cations, so they compare only between sites with like neighbours, and to about 0.03 electron. A positive imbalance makes Vzz more positive, but uneven p orbitals, which aren't counted, often outweigh it.", "The gradient at Pt1 and Pt2 is what is left of large parts that cancel.", "The gradient at Ir is less sure than the known error says.", "At Sr, Pt1, Pt2, Ga1, Ga2 and Ga3, a coarser mesh of k-points may change the gradient by up to a quarter, or by 0.04 × 10²¹ V/m² where it is small.", "We haven't compared a gradient at Pt1 and Pt2 with measurement, so the known error doesn't cover it.", "Where the asymmetry is near 1, Vzz's sign and axis say little."]}, "run_times": {"this_property": ["r²SCAN single point with electric field gradients (10 atoms, 2,000 k-points): 2.8 min on 4 vCPUs (Intel Xeon).", "r²SCAN single point with electric field gradients on a coarser k-mesh as a check (10 atoms, 968 k-points): 50 s on 4 vCPUs (Intel Xeon).", "r²SCAN single point (10 atoms, 432 k-points): 35 s on 4 vCPUs (AMD EPYC).", "Together these used 17 vCPU-minutes."]}}